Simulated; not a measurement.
{"subject": "Diffusion of one W adatom on Ir(111) under 3% of biaxial compression", "series": ["Adatoms on Ir(111) under 3% of biaxial compression, in which the adatom changes", "W adatoms on Ir(111), under strain, in which the biaxial strain changes"], "substrate": "The cell has Ir₆₄ and one adatom, in 10.52 × 10.52 Å at 60°, and is 22.1 Å high. It was cut from the fcc crystal (a = 3.834 Å in r²SCAN+rVV10), with close-packed rows along x, and its lowest 32 atoms are held. The clean slab was relaxed in each semilocal method, also from one random shake, which found nothing lower by over 0.02 eV. No other reconstruction was tried, whatever the real face does.", "method": {"r²SCAN+rVV10": "Plane-wave PAW in the DFT code, with a cutoff of 570 eV (the middle of a smooth one), 3 × 3 k-points centred on Γ, Gaussian smearing of 0.15 eV extrapolated to zero, and a dipole correction. Sites and saddles were run without spin, unless a test of each found a lower magnetic state. Each site and saddle is converged to 0.03 eV/Å on DFT's own forces, and each saddle's DFT curvature along its path is negative or nearly zero, unless a doubt says otherwise. Forces had an SCF tolerance of 1e-6 eV an atom, which is looser than the default. Each energy had the default, and the program's search for lower electronic states.", "PBEsol": "Converged in the same way at its own lattice constant (-0.1%), with a cutoff of 420 eV. Its points began at r²SCAN+rVV10's, and it had no search of its own for other sites or paths.", "RPBE": "Converged in the same way at its own lattice constant (+1.4%), with a cutoff of 420 eV. Its points began at r²SCAN+rVV10's, and it had no search of its own for other sites or paths.", "search": "The learned potential PET-MAD-S v1.6.0 and then PET-OMAD-S v1.0.0, corrected to this case's 13 r²SCAN+rVV10 points, proposed the structures. From 6 unlike places it found 2 sites and traced 2 paths between sites, and 4 exchanges with one surface atom, of which DFT followed the lowest if it came within about 0.6 eV of the hops. Every energy here is DFT's, but which sites a saddle joins, and the stability of each point in other directions, rest on that corrected potential. An exchange that DFT didn't follow can still end far below the adatom's lowest site.", "left_out": "The energies have no zero-point or thermal part, and no spin–orbit coupling. The cell is neutral, and the surface has no defects but those named."}, "known_errors": ["No measurement on a strained, capped, alloyed or partly covered metal was compared. Against 87 measured barriers on flat faces, mostly of metals, r²SCAN+rVV10's median error is 26% (0.08 eV), more often too high than too low, which misses our mark of 20%. Between cases that share an adatom or a substrate and differ by over 0.1 eV, it has the right order in 169 of 186 pairs, with a mean error of 47% of the mean difference. The measurements have errors too, and those of different laboratories sometimes differ severalfold. On the 67 that all three have, the median errors are 25% in r²SCAN+rVV10, 26% in PBEsol and 19% in RPBE.", "Against 26 measured adsorption energies of metal atoms, nearly all on metals, r²SCAN+rVV10's median error is 26% (0.53 eV; always guessing the measured median gives 15%), and it binds too strongly in 21. That misses our mark of 10%.", "A harder search from other starts, begun on another potential, was made for 24 random cases of this sort. It changed none of 31 barriers by over 0.03 eV, and 2 more had a value in only one of the searches. Rearranged structures are only met by chance, and it met one over 0.1 eV below the usual search's lowest in 1 of those cases. In one its lowest site was 1.6 eV (20%) higher.", "In 15 random cases on flat metals, two more layers with a finer k-mesh and more vacuum changed barriers by a mean of 0.01 eV (2% of their mean size) and at most 0.03 eV, and adsorption energies by a mean of 0.04 eV (1% or less of their mean size) and at most 0.14 eV. In 1 case the larger cell gave no barrier. In one more the two cells' lowest sites were unlike structures, 2.8 eV apart.", "In 11 random cases on flat metals, a wider cell changed barriers by a mean of 0.01 eV (3% of their mean size) and at most 0.07 eV, and adsorption energies by a mean of 0.04 eV (1% of their mean size) and at most 0.11 eV. In one more the two cells' lowest sites were unlike structures, 1.1 eV apart."], "meanings": "An adsorption energy is from the clean slab and the free atom, and is negative where the atom binds. A barrier for hopping is the highest saddle on the lowest route that was found from the adatom's lowest site to a copy of it, less that site's energy. A structure counts as rearranged, and not as a site, if an atom of the slab has left its place, or if the adatom lies over 2 Å below where it would touch the slab from above (by covalent radii).", "energies_eV": {"barrier for hopping, in the easiest direction": {"r²SCAN+rVV10": 0.574, "PBEsol": 0.582, "RPBE": 0.57}, "adsorption energy": {"r²SCAN+rVV10": -6.119, "PBEsol": -6.873, "RPBE": -5.678}}, "agreement_between_methods": ["The barrier for hopping spans 0.012 eV among these 3 methods, or 2% of their mean size.", "The adsorption energy spans 1.195 eV among these 3 methods, or 19% of their mean size.", "They agree on the sign of each energy that more than one of them gives."], "rates_per_second": {"about": "At 25, 100, 250 and 400 °C, for crossing one copy of that saddle from the site that its barrier counts from, by transition-state theory with no tunnelling or recrossing. Every method takes r²SCAN+rVV10's prefactors, which treat the adatom alone, on a held slab, as a quantum harmonic oscillator. The prefactors haven't been checked against measurements, and an error of 0.1 eV in a barrier changes a rate 49-fold at 25 °C and 5.6-fold at 400 °C.", "hopping, in the easiest direction": {"prefactor": "3.2e12, 3.1e12, 3.1e12, 3.1e12 (from vibrations of 3.4, 3.4 and 6.6 THz at the site, and 3.8 and 6.4 THz across the saddle)", "r²SCAN+rVV10": "6.2e2, 5.5e4, 9.2e6, 1.6e8", "PBEsol": "4.6e2, 4.3e4, 7.7e6, 1.4e8", "RPBE": "7.3e2, 6.3e4, 1.0e7, 1.7e8", "fastest_over_slowest": "1.6, 1.5, 1.3, 1.2"}}, "routes_in_r²SCAN+rVV10": {"barrier for hopping, in the easiest direction": "Routes of this height span the whole plane. On the corrected potential one of them has 2 moves, of 1.5 and 1.5 Å, and advances by (2.6, 0.0) Å."}, "sites_and_saddles_in_r²SCAN+rVV10": {"lowest site": {"place": "an hcp hollow (above an atom of the second layer)", "nearest_neighbours_A": "3 Ir at 2.34", "height_over_the_clean_slab's_outermost_atom_A": 1.87, "most_displaced_atom_of_the_slab": "Ir, by 0.19 Å", "adatom's_Bader_charge_e": 0.85, "adatom's_Hirshfeld_moment_muB": 0.0, "change_in_the_work_function_eV": -1.23, "atoms_around_the_adatom_A": "W 0.00 0.00 0.00; Ir 1.39 0.80 -1.70; Ir -1.39 0.80 -1.70; Ir 0.00 -1.60 -1.70; Ir -2.65 -1.53 -1.88; Ir 0.00 3.06 -1.88; Ir 2.65 -1.53 -1.88; Ir 0.00 0.00 -4.07"}, "saddle of the hop": {"energy_over_the_lowest_site_eV": 0.574, "place": "a bridge", "nearest_neighbours_A": "2 Ir at 2.30, 1 Ir at 2.72", "height_over_the_clean_slab's_outermost_atom_A": 1.83, "most_displaced_atom_of_the_slab": "Ir, by 0.32 Å", "adatom's_Bader_charge_e": 0.84, "adatom's_Hirshfeld_moment_muB": 0.0, "change_in_the_work_function_eV": -1.14, "adatom's_rough_share_of_the_motion_along_the_path": 0.81, "atoms_around_the_adatom_A": "W 0.00 0.00 0.00; Ir -0.69 -1.26 -1.80; Ir 0.75 1.22 -1.80; Ir 1.96 -1.13 -1.51; Ir -1.95 1.12 -1.63; Ir -0.65 3.44 -1.84; Ir -3.31 -1.16 -1.84; Ir 0.68 -3.46 -1.83; Ir 3.34 1.14 -1.83; Ir -0.66 0.38 -4.05"}, "other site 1": {"energy_over_the_lowest_site_eV": 0.101, "place": "an fcc hollow (above no atom of the second layer)", "nearest_neighbours_A": "1 Ir at 2.33, 2 Ir at 2.34", "height_over_the_clean_slab's_outermost_atom_A": 1.95, "most_displaced_atom_of_the_slab": "Ir, by 0.25 Å", "adatom's_Bader_charge_e": 0.85, "adatom's_Hirshfeld_moment_muB": 0.0, "change_in_the_work_function_eV": -1.22, "atoms_around_the_adatom_A": "W 0.00 0.00 0.00; Ir 1.38 -0.80 -1.71; Ir -1.38 -0.80 -1.71; Ir 0.00 1.59 -1.71; Ir -2.65 1.53 -1.95; Ir 2.65 1.53 -1.95; Ir 0.00 -3.06 -1.95"}}, "clean_surface": {"work_function_eV": {"r²SCAN+rVV10": 5.63, "PBEsol": 5.61, "RPBE": 5.35}, "top_layer's_d_band_centre_from_the_Fermi_level_eV": {"r²SCAN+rVV10": {"Ir": -2.58}}}, "free_atom": {"moment_muB": {"r²SCAN+rVV10": 6.0, "PBEsol": 6.0, "RPBE": 6.0}, "note": "Each is that method's lowest state, while the real atom has 4 unpaired electrons (by ASE's table)."}, "run_times": ["r²SCAN+rVV10 relaxation of a bulk metal in the DFT code (1 atoms): 12 s on 8 vCPUs (AMD EPYC).", "r²SCAN+rVV10 relaxation of a clean slab (64 atoms): 561 s on 16 vCPUs (AMD EPYC).", "search for sites and paths on the learned potential PET-MAD-S v1.6.0 (65 atoms): 515 s on 8 vCPUs (AMD EPYC).", "r²SCAN+rVV10 single points that steer the search in the DFT code, 3 runs (65 atoms): 62 to 242 s each on 16 vCPUs (AMD EPYC).", "search for sites and paths on the learned potential PET-OMAD-S v1.0.0, corrected to the DFT points so far, 3 runs (65 atoms): 74 to 261 s each on 8 vCPUs (AMD EPYC, Intel Xeon).", "r²SCAN+rVV10 points that settle a minimum, and its search for lower states, in the DFT code, 2 runs (65 atoms): 650 to 887 s each on 16 vCPUs (AMD EPYC).", "r²SCAN+rVV10 points that settle a saddle, and its search for lower states, in the DFT code (65 atoms): 1,191 s on 16 vCPUs (AMD EPYC).", "r²SCAN+rVV10 single point of a clean slab, with the search for lower states, in the DFT code (64 atoms): 1,066 s on 16 vCPUs (Intel Xeon).", "r²SCAN+rVV10 states of a free atom in the DFT code (1 atoms): 43 s on 8 vCPUs (AMD EPYC).", "r²SCAN+rVV10 single points for the adatom's vibrations in the DFT code, 2 runs (65 atoms): 286 to 506 s each on 16 vCPUs (AMD EPYC).", "PBEsol relaxation of a bulk metal in the DFT code (1 atoms): 8 s on 8 vCPUs (AMD EPYC).", "PBEsol relaxation of a clean slab, 2 runs (64 atoms): 25 to 259 s each on 16 vCPUs (AMD EPYC, Intel Xeon).", "PBEsol single point of a clean slab, with the search for lower states, in the DFT code (64 atoms): 249 s on 16 vCPUs (Intel Xeon).", "PBEsol states of a free atom in the DFT code (1 atoms): 13 s on 8 vCPUs (AMD EPYC).", "PBEsol points that settle a minimum, and its search for lower states, in the DFT code, 2 runs (65 atoms): 212 to 245 s each on 16 vCPUs (AMD EPYC, Intel Xeon).", "PBEsol points that settle a saddle, and its search for lower states, in the DFT code (65 atoms): 322 s on 16 vCPUs (AMD EPYC).", "RPBE relaxation of a bulk metal in the DFT code (1 atoms): 9 s on 8 vCPUs (AMD EPYC).", "RPBE relaxation of a clean slab, 2 runs (64 atoms): 38 to 451 s each on 16 vCPUs (Intel Xeon).", "RPBE single point of a clean slab, with the search for lower states, in the DFT code (64 atoms): 300 s on 16 vCPUs (AMD EPYC).", "RPBE states of a free atom in the DFT code (1 atoms): 13 s on 8 vCPUs (AMD EPYC).", "RPBE points that settle a minimum, and its search for lower states, in the DFT code, 2 runs (65 atoms): 242 to 265 s each on 16 vCPUs (AMD EPYC).", "RPBE points that settle a saddle, and its search for lower states, in the DFT code (65 atoms): 427 s on 16 vCPUs (AMD EPYC)."]}